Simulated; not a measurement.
{"subject": "Segregation of Ti in place of Mo to the (112)[1-10] symmetric tilt boundary of MoSi2 (C11b)", "series": ["Guests in place of Mo at the (112)[1-10] symmetric tilt boundary of MoSi2 (C11b), in which the guest changes", "Ti in place of Mo at the grain boundaries of MoSi2 (C11b), in which the boundary changes"], "method": "Plane-wave PAW r²SCAN, at a cutoff of 450 eV, with no spin–orbit coupling, zero-point energy or entropy. The periodic cell has 168 sites and one guest for every 0.82 nm² of the boundary, 9.1 Å from its images. Its size is fixed, and its second boundary, whose atoms are held, is 14.1 Å away. The learned potential PET-MAD proposed forms at the boundary from 20 starts. r²SCAN relaxed 2 of those forms, mostly the likeliest to be lowest. The perfect crystal, in a cell of 81 sites, was searched likewise. Throughout, the perfect crystal included, the guest replaces one Mo atom. It may prefer another sort of site, which isn't compared here. A guest beside a vacancy wasn't tried, and a large one may lie lower there. Relaxations ran to 0.015 eV/Å, looser than the program's default, on 5 k-points with a Gaussian smearing of 0.25 eV. Each energy is a single point on 24 k-points, at a smearing of 0.15 eV, with a search for lower electronic states, extrapolated to no smearing. In those the program solves a few k-points and interpolates to the rest, which isn't its default, and the search's trials take a coarser mesh. The other cells' meshes are about as dense. The other methods are such single points on r²SCAN's lowest structures, scaled to their own volume of MoSi2: PBEsol (330 eV, lengths × 0.9978) and RPBE (330 eV, lengths × 1.0101). Neighbours are an element's atoms up to 1.25 times as far as its nearest. A segregation energy is a form's energy less that of the guest's lowest form in the perfect crystal, so a negative one means that the boundary binds it. The perfect crystal's lowest form was also relaxed in r²SCAN in a cell of 432 sites. That changes its lowest energy by -0.06 eV in r²SCAN, -0.03 eV in PBEsol and -0.03 eV in RPBE, and the segregation energies count from there. Whether the guest would dissolve or precipitate isn't tested.", "known_errors": "In our tests on 6 cases in conducting compounds, twice the area moved the lowest segregation energy by 0.03 eV on average (3% of the mean size, and at most 0.05 eV), and the change in the work of separation by 0.02 eV on average (2% of the mean size, and at most 0.03 eV). Harder searches on other potentials found a form over 0.05 eV lower, in the bulk or at the boundary, in 1 of 20 random cases, and on the faces in 1 of 20. The wider cells were of NiAl, RuAl and TiN, the searches were in those, ZrN and TaN, and neither had a silicide or an antisite. In MoSi2 and WSi2 a defect's energy can converge slowly with the cell's size. So a weak binding's sign may differ at a lower coverage. ", "lab_check": "Too few measurements could be compared to pass or fail our segregation energies in conducting compounds. Against the only one, a loosely measured free energy in NiAl, r²SCAN bound the guest too strongly, by 438% of the measured size.", "clean_boundary": {"method": "r²SCAN", "crystal": "C11b", "disorientation_deg": 60.05, "energy_J_m2": 1.623, "excess_volume_A": 0.39, "work_of_separation_J_m2": 3.45, "roomiest_hole_radius_A": 2.3, "roomiest_hole_radius_in_the_bulk_A": 1.73, "repeat_in_coincidence_cells": 1, "found_by": "A search of 1,605 trials on interatomic potentials, ranked by the learned PET-MAD, varied the grains' slide, the boundary's number of atoms and its repeat, at the crystal's composition. r²SCAN relaxed the lowest candidates, and this is the lowest of those that ended soundly, or the simplest that ties with it."}, "in_the_perfect_crystal": [{"form": "in place of Mo", "r²SCAN": {"site_without_the_guest": {"neighbours": "10 Si at a mean 2.60 Å and 4 Mo at a mean 3.20 Å", "Voronoi_volume_A3": 13.3}, "guest_to_neighbours_A": {"Si": [2.59, 2.59, 2.6, 2.6, 2.6, 2.6, 2.6, 2.6, 2.6, 2.6], "Mo": [3.22, 3.22, 3.22, 3.22]}, "guest_Voronoi_volume_A3": 13.2, "largest_move_of_the_host_A": 0.03, "guest_Bader_charge_e": 1.18, "guest_Hirshfeld_moment_muB": 0.0}, "PBEsol": {"guest_Hirshfeld_moment_muB": 0.0}, "RPBE": {"guest_Hirshfeld_moment_muB": 0.0}}], "at_the_boundary": [{"form": "in place of Mo, on the plane (the roomiest site)", "such_places_per_nm2": 4.89, "r²SCAN": {"site_without_the_guest": {"neighbours": "10 Si at a mean 2.69 Å and 4 Mo at a mean 3.37 Å", "Voronoi_volume_A3": 15.6}, "guest_to_neighbours_A": {"Si": [2.57, 2.57, 2.66, 2.66, 2.72, 2.72, 2.72, 2.72, 2.75, 2.75], "Mo": [3.39, 3.39, 3.39, 3.39]}, "guest_Voronoi_volume_A3": 15.6, "largest_move_of_the_host_A": 0.04, "guest_Bader_charge_e": 1.31, "guest_Hirshfeld_moment_muB": 0.0, "segregation_energy_eV": -0.91}, "PBEsol": {"guest_Hirshfeld_moment_muB": 0.0}, "RPBE": {"guest_Hirshfeld_moment_muB": 0.0}}, {"form": "in place of Mo, 2.2 Å from the plane (the tightest site)", "such_places_per_nm2": 9.78, "r²SCAN": {"site_without_the_guest": {"neighbours": "9 Si at a mean 2.59 Å and 4 Mo at a mean 3.27 Å", "Voronoi_volume_A3": 14.5}, "guest_to_neighbours_A": {"Si": [2.44, 2.52, 2.6, 2.6, 2.62, 2.62, 2.63, 2.65, 2.65], "Mo": [3.2, 3.2, 3.34, 3.34]}, "guest_Voronoi_volume_A3": 14.7, "largest_move_of_the_host_A": 0.04, "guest_Bader_charge_e": 1.22, "guest_Hirshfeld_moment_muB": 0.0, "segregation_energy_eV": -0.14}}], "lowest_form": {"segregation_energy_eV": {"r²SCAN": -0.91, "PBEsol": -0.83, "RPBE": -0.82}, "agreement": "The methods agree on the sign. In r²SCAN, PBEsol and RPBE the boundary binds the guest. They span 0.09 eV, or 10% of the largest."}, "cohesion": {"method": "The cell is parted at the weakest cut that was found for the clean boundary (others may be as weak) by 13 Å of vacuum, with a dipole correction, and relaxed. The change in the work of separation is the guest's energy on the faces less that in its lowest form at the boundary (Rice and Wang's measure), so a positive one strengthens it and a negative one embrittles it. This is ideal brittle parting, with no plasticity, and it matters only as far as the guest gathers there. r²SCAN relaxed 2 of the potential's forms on the faces.", "lab_check": "Too few measurements could be compared to pass or fail our changes to cohesion in conducting compounds. r²SCAN had the right sign for 0 of 2 guests that mechanical tests find to strengthen NiAl's boundaries, or for 2 of 2 with the guest left where the cut finds it. No other compound was checked.", "with_the_guest_in_its_lowest_form_on_or_just_under_either_face": {"form": "in place of Mo, 0.7 Å beneath the outermost plane of a face that ends in Si, though open to the vacuum", "r²SCAN": {"site_without_the_guest": {"neighbours": "7 Si at a mean 2.55 Å and 2 Mo at a mean 3.15 Å"}, "guest_to_neighbours_A": {"Si": [2.51, 2.51, 2.63, 2.64, 2.66, 2.67, 2.67], "Mo": [3.15, 3.15]}, "largest_move_of_the_host_A": 0.18, "guest_Bader_charge_e": 1.32, "guest_Hirshfeld_moment_muB": 0.25, "change_in_work_function_eV": -0.02, "segregation_energy_eV": -0.78}, "PBEsol": {"guest_Hirshfeld_moment_muB": 0.0}, "RPBE": {"guest_Hirshfeld_moment_muB": 0.0}, "change_in_work_of_separation_eV_per_guest": {"r²SCAN": 0.12, "PBEsol": 0.12, "RPBE": 0.11}, "at_this_coverage": {"r²SCAN": {"J_m2": 0.02, "percent_of_the_clean_work": 0.7}}, "agreement": "The methods agree on the sign. In r²SCAN, PBEsol and RPBE it raises the work of separation of the boundary. They span 0.01 eV, or 8% of the largest."}, "with_the_guest_left_where_that_cut_finds_it": "the same form"}, "structure": {"about": "The lowest form at the boundary, relaxed in r²SCAN, in Å, from the guest outwards. The boundary is normal to z.", "cell": [[9.056, 0.0, 0.0], [4.528, 9.035, 0.0], [0.0, 0.0, 28.2]], "atoms": "Ti 0.00 0.00 0.00; Si 0.00 -2.21 -1.32; Si 0.00 -2.21 1.32; Si 0.00 2.30 1.35; Si 0.00 2.30 -1.35; Si -2.26 1.01 1.12; Si 2.27 1.01 -1.12; Si -2.27 1.01 -1.12; Si 2.27 1.01 1.12; Si 0.00 -0.03 2.75; Si 0.00 -0.03 -2.75; Mo -2.27 -1.18 2.23; Mo -2.27 -1.18 -2.23; Mo 2.27 -1.18 -2.23; Mo 2.27 -1.18 2.23; Si -2.26 -3.49 1.13; Si 2.26 -3.49 -1.13; Si 2.26 -3.49 1.13; Si -2.26 -3.49 -1.13; Si -2.26 1.09 3.56; Si -2.26 1.09 -3.56; Si 2.27 1.09 -3.56; Si 2.27 1.09 3.56; Mo -4.53 -0.01 0.00; Mo -2.26 3.34 2.21; Mo -2.26 3.34 -2.21; Mo 2.26 3.34 -2.21; Mo 2.26 3.34 2.21; Mo 0.00 2.22 4.12; Mo 0.00 2.22 -4.12; Mo 0.00 -2.30 4.11; Mo 0.00 -2.30 -4.11; Si -4.53 -2.22 1.35; Si -4.53 -2.22 -1.35; Si 0.00 4.47 2.74; Si 0.00 4.47 -2.74; Si 4.53 2.29 -1.35; Si 4.53 2.29 1.34; Si -4.53 -0.03 2.74; Si -4.53 -0.03 -2.74; Si -2.26 -1.18 4.75; Si -2.26 -1.18 -4.75; Si 2.26 -1.18 -4.75; Si 2.26 -1.18 4.75; Si 0.00 -0.02 5.41; Si 0.00 -0.02 -5.41; Si -2.26 -3.43 3.56; Si -2.26 -3.43 -3.56; Si 2.26 -3.43 -3.56; Si 2.27 -3.43 3.56; Si -2.26 3.34 4.75; Si -2.26 3.34 -4.75; Si 2.27 3.34 -4.75; Si 2.27 3.34 4.75; Mo 4.53 4.49 0.00; Mo -4.53 -4.51 0.00; Mo 4.53 2.22 -4.11; Mo 4.53 2.22 4.11; Mo -4.53 -2.30 4.11; Mo -4.53 -2.30 -4.11; Mo -2.26 1.09 6.10; Mo -2.26 1.09 -6.10; Mo 2.27 1.09 6.10; Mo 2.27 1.09 -6.10; Si 4.53 4.48 -2.74; Si 4.53 4.48 2.74; Si 0.00 4.49 5.41; Si 0.00 4.49 -5.41; Si -4.53 -0.02 5.41; Si -4.53 -0.02 -5.41; Si 0.00 2.21 6.71; Si 0.00 2.21 -6.71; Si 0.00 -2.30 6.71; Si 0.00 -2.30 -6.71; Mo -2.26 -3.43 6.10; Mo -2.26 -3.43 -6.10; Mo 2.26 -3.43 6.10; Mo 2.26 -3.43 -6.10; Si -2.26 -1.16 7.40; Si -2.26 -1.16 -7.40; Si 2.27 -1.16 7.40; Si 2.26 -1.16 -7.40; Mo 0.00 -0.04 8.02; Mo 0.00 -0.04 -8.02; Si 4.53 4.49 -5.41; Si 4.53 4.49 5.41; Si 4.53 2.21 6.71; Si 4.53 2.21 -6.71; Si -4.53 -2.30 6.71; Si -4.53 -2.30 -6.71; Si -2.26 3.36 7.40; Si -2.26 3.36 -7.40; Si 2.27 3.36 7.40; Si 2.27 3.36 -7.40; Si -2.26 1.08 8.69; Si -2.26 1.08 -8.69; Si 2.27 1.08 8.69; Si 2.27 1.08 -8.69; Mo 0.00 4.48 8.02; Mo 0.00 4.48 -8.02; Mo -4.53 -0.04 8.02; Mo -4.53 -0.04 -8.02; Si -2.26 -3.44 8.69; Si -2.26 -3.44 -8.69; Si 2.27 -3.44 8.69; Si 2.27 -3.44 -8.69; Si 0.00 2.23 9.36; Si 0.00 2.23 -9.36; Si 0.00 -2.29 9.36; Si 0.00 -2.29 -9.36; Mo 4.53 4.48 8.02; Mo 4.53 4.48 -8.02; Mo -2.26 -1.17 10.02; Mo -2.26 -1.17 -10.02; Mo 2.27 -1.17 10.02; Mo 2.27 -1.17 -10.02; Si 0.00 -0.03 10.55; Si 0.00 -0.03 -10.55; Si 4.53 2.23 9.36; Si 4.53 2.23 -9.36; Si -4.53 -2.29 9.36; Si -4.53 -2.29 -9.36; Mo -2.26 3.35 10.02; Mo -2.26 3.35 -10.02; Mo 2.27 3.35 10.02; Mo 2.27 3.35 -10.02; Si 0.00 4.49 10.55; Si 0.00 4.49 -10.55; Si -4.53 -0.03 10.55; Si -4.53 -0.03 -10.55; Si -2.26 1.09 11.36; Si -2.26 1.09 -11.36; Si 2.27 1.09 11.36; Si 2.27 1.09 -11.36; Si -2.26 -3.43 11.36; Si -2.26 -3.43 -11.36; Si 2.27 -3.43 11.36; Si 2.27 -3.43 -11.36; Mo 0.00 2.22 11.90; Mo 0.00 2.22 -11.90; Mo 0.00 -2.29 11.90; Mo 0.00 -2.29 -11.90; Si 4.53 4.49 10.55; Si 4.53 4.49 -10.55; Mo 4.53 2.22 11.90; Mo 4.53 2.22 -11.90; Mo -4.53 -2.29 11.90; Mo -4.53 -2.29 -11.90; Si 0.00 0.03 12.97; Si 0.00 0.03 -12.97; Si -2.26 -1.25 12.76; Si -2.26 -1.25 -12.76; Si 2.27 -1.25 12.76; Si 2.27 -1.25 -12.76; Si -2.26 3.27 12.76; Si -2.26 3.27 -12.76; Si 2.27 3.27 12.76; Si 2.27 3.27 -12.76; Si 0.00 -4.49 12.97; Si 0.00 -4.49 -12.97; Si 4.53 0.03 12.97; Si 4.53 0.03 -12.97; Mo -2.26 1.05 14.10; Mo 2.27 1.05 14.10; Si -4.53 -4.49 12.97; Si -4.53 -4.49 -12.97; Mo -2.26 -3.47 14.10; Mo 2.27 -3.47 14.10"}, "run_times": ["relaxations with the learned potential PET-MAD, which propose the guest's sites, 3 runs (81 to 168 atoms): 37 to 200 s each on 16 vCPUs (AMD EPYC, Intel Xeon).", "r²SCAN relaxation, 11 runs (81 to 168 atoms): 53 to 694 s each on 8 vCPUs (AMD EPYC).", "r²SCAN single point, with a search for lower electronic states, in the DFT code, 4 runs (81 atoms): 231 to 467 s each on 8 vCPUs (AMD EPYC).", "PBEsol stresses of the perfect crystal, for its lattice, in the DFT code (3 atoms): 20 s on 16 vCPUs (AMD EPYC).", "PBEsol single point, with a search for lower electronic states, in the DFT code, 4 runs (81 atoms): 114 to 191 s each on 8 vCPUs (AMD EPYC, Intel Xeon).", "RPBE stresses of the perfect crystal, for its lattice, in the DFT code (3 atoms): 19 s on 16 vCPUs (AMD EPYC).", "RPBE single point, with a search for lower electronic states, in the DFT code, 4 runs (81 atoms): 134 to 219 s each on 8 vCPUs (AMD EPYC, Intel Xeon).", "r²SCAN single point, with a search for lower electronic states, in the DFT code, 4 runs (168 atoms): 43 to 95 s each on one H200.", "PBEsol single point, with a search for lower electronic states, in the DFT code, 3 runs (168 atoms): 20 to 30 s each on one H200.", "RPBE single point, with a search for lower electronic states, in the DFT code, 3 runs (168 atoms): 28 to 33 s each on one H200.", "RPBE single point, with a search for lower electronic states, in the DFT code, 3 runs (168 to 432 atoms): 22 to 33 s each on one H100.", "r²SCAN single point, with a search for lower electronic states, in the DFT code, 3 runs (168 to 432 atoms): 58 to 109 s each on one H100.", "PBEsol single point, with a search for lower electronic states, in the DFT code, 3 runs (168 to 432 atoms): 28 to 32 s each on one H100.", "rev-vdW-DF2 stresses of the perfect crystal, for its lattice, in the DFT code (3 atoms): 36 s on 16 vCPUs (Intel Xeon).", "rev-vdW-DF2 single point, with a search for lower electronic states, in the DFT code, 2 runs (81 atoms): 227 to 248 s each on 8 vCPUs (AMD EPYC, Intel Xeon).", "r²SCAN relaxation (432 atoms): 17 s on one H100.", "rev-vdW-DF2 single point, with a search for lower electronic states, in the DFT code, 2 runs (432 atoms): 33 to 35 s each on one H100."]}